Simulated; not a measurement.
{"formula": "La6AgIn5", "space_group": "Cmmm", "property": "relaxed structure and formation energy", "method": {"name": "r²SCAN", "program": "dft", "known_error": "On alloys and other crystals with few anions or none in our tests, it missed measured formation enthalpies by 0.05 eV per atom and volumes by 1.5% on average. Its competing phases and elements may have used any of our builds. Put on one zero, their energies agreed within 0.13 meV per atom in nine of ten, but about one magnetic run in fifty ended in another state."}, "notes": ["A learned potential took the relaxation's first steps, and DFT finished it. No distortion of lower symmetry was looked for, except any that an order of spins or orbitals brings, so the crystal may be unstable against one.", "The hull is built from a list of measured and predicted phases of these elements, in the same method. Most of those were relaxed by a learned potential and then loosely by DFT, which in a few left the potential's cell as it was.", "In our tests the cohesive energies of 22 transition metals missed by 0.4 eV per atom on average, and a compound carries its elements' errors in proportion.", "The states at the Fermi level are averaged over about 0.1 eV.", "A label such as La1 counts that element's sites, in the structure's order.", "The formation energy is relative to double hcp La, fcc Ag and tetragonal In.", "Our list of phases has no other structure of this formula, so none was compared."], "caution": "Some of these results are doubtful; see the notes after them.", "values": {"formation_energy_eV_per_atom": -0.568, "energy_above_hull_meV_per_atom": 28, "cohesive_energy_eV_per_atom": 3.77, "band_gap_eV": 0.0, "states_at_fermi_level_per_eV_per_atom": 0.82, "unenhanced_sommerfeld_coefficient_mJ_per_K2_per_mol_of_atoms": 1.92, "density_g_per_cm3": 6.83, "volume_Å3_per_atom": 30.7, "magnetic_order": "none", "dimensions_of_bonding": 3, "is_polar": false, "nearest_neighbours_Å": {"La–Ag": 3.37, "La–In": 3.37}, "neighbours": {"La1": "6 In (2 at 3.37, 2 at 3.44 and 2 at 3.45 Å), 2 Ag at 3.39 Å and 6 La (1 at 3.87, 4 at 3.91 and 1 at 4.03 Å)", "La2": "1 Ag at 3.37 Å, 7 In (3 at 3.40, 2 at 3.43 and 2 at 3.46 Å) and 6 La (1 at 3.90, 2 at 3.91 and 3 at 4.00 Å)", "Ag": "8 La (4 at 3.37 and 4 at 3.39 Å) [cube]", "In1": "8 La (4 at 3.40 and 4 at 3.44 Å)", "In2": "8 La (2 at 3.37, 4 at 3.40 and 2 at 3.46 Å)", "In3": "8 La (4 at 3.43, 2 at 3.45 and 2 at 3.46 Å)"}, "shortest_distances_of_other_pairs_Å": {"Ag–In": 3.92, "In–In": 3.92}, "lowest_mixture_of_other_formulas": [{"formula": "LaIn", "space_group": "I4/mmm", "share_of_atoms": 0.625, "formation_energy_eV_per_atom": -0.66, "structure_is_from": "our own calculations"}, {"formula": "La2Ag2In", "space_group": "Cmmm", "share_of_atoms": 0.208, "formation_energy_eV_per_atom": -0.447, "structure_is_by_analogy": true}, {"formula": "La5In3", "space_group": "I4/mcm", "share_of_atoms": 0.167, "formation_energy_eV_per_atom": -0.547, "structure_is_by_analogy": true}], "energy_above_that_mixture_meV_per_atom": 28}, "structure": {"cell": {"a": 5.574, "b": 16.731, "c": 7.902}, "sites": [["La", "4k", 0, 0, 0.2452], ["La", "8n", 0, 0.3359, 0.2468], ["Ag", "2b", 0.5, 0, 0], ["In", "2c", 0.5, 0, 0.5], ["In", "4i", 0, 0.1649, 0], ["In", "4j", 0, 0.1674, 0.5]], "relaxed_in": "r²SCAN", "before_relaxation": {"source": "a calculated one from the Alexandria database", "space_group": "Cmmm", "cell": {"a": 5.551, "b": 16.67, "c": 7.938}, "sites": [["La", "4k", 0, 0, 0.2446], ["La", "8n", 0, 0.336, 0.2472], ["Ag", "2b", 0.5, 0, 0], ["In", "2c", 0.5, 0, 0.5], ["In", "4i", 0, 0.1665, 0], ["In", "4j", 0, 0.1675, 0.5]]}}, "notes_on_the_results": {"notes": ["In a separate calculation of its elastic constants at 0 K, a strain lowered the structure's energy, so it came out mechanically unstable. These values are for it undistorted.", "The relaxed crystal is itself among the listed phases, one from Alexandria.", "No lower state came from starting with parallel or opposed spins."]}, "run_times": {"relaxation_and_ground_state": ["The learned potential PET-MAD, first guess at the structure, which DFT may not use (12 atoms): 15 s on 4 vCPUs (AMD EPYC).", "r²SCAN single point, 2 runs (12 atoms): 18 s (120 k-points, light settings) and 28 s (24 k-points, spin-polarised) on 4 vCPUs (AMD EPYC).", "r²SCAN single point, 9 runs: from 11 s (12 atoms, 120 k-points, spin-polarised, light settings) to 30 s (24 atoms, 60 k-points, spin-polarised, light settings) on 16 vCPUs (AMD EPYC), summing to 2.7 min.", "r²SCAN relaxation (12 atoms, 120 k-points, 5 steps): 14 s on 16 vCPUs (AMD EPYC).", "r²SCAN single point with band energies (12 atoms, 144 k-points, bands at 124 k-points): 19 s on 16 vCPUs (AMD EPYC).", "Together these used 56 vCPU-minutes."]}}